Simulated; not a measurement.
{"formula": "PdAu4In2", "space_group": "Cmmm", "property": "electric field gradients and quadrupole couplings", "method": {"name": "r²SCAN", "program": "our DFT code", "known_error": "These runs use's own PAW data, which differ from the ground state's."}, "notes": ["The gradients are for atoms at rest. Vzz is the tensor's principal value of largest size. A coupling is the size of eQVzz/h, for the isotope's tabulated quadrupole moment Q (Stone, IAEA, INDC(NDS)-0833, 2021). A site's number counts its element's sites in the structure's order.", "Spin–orbit coupling is left out, which can move the gradients at and beside Au and In. In our tests it moved some heavy elements' by next to nothing, and Bi's in Bi₂Se₃ by over half."], "caution": "Some of these results are doubtful; see the notes after them.", "structure": {"cell": {"a": 7.721, "b": 8.688, "c": 4.032}, "sites": [["Pd", "2a", 0, 0, 0], ["Au", "4e", 0.25, 0.25, 0], ["Au", "4j", 0, 0.2531, 0.5], ["In", "4h", 0.2633, 0, 0.5]], "relaxed_in": "r²SCAN", "starting_structure": "a calculated one from the Alexandria database"}, "values": {"sites": {"Pd": {"Vzz_1e21_V_per_m2": -7.56, "asymmetry": 0.33, "isotope": "105Pd", "quadrupole_coupling_size_MHz": 121, "highest_NQR_line_MHz": 35.4}, "Au1": {"Vzz_1e21_V_per_m2": -14.0, "asymmetry": 0.98, "isotope": "197Au", "quadrupole_coupling_size_MHz": 185, "highest_NQR_line_MHz": 107}, "Au2": {"Vzz_1e21_V_per_m2": -11.1, "asymmetry": 0.54, "Vzz_axis": "along c", "isotope": "197Au", "quadrupole_coupling_size_MHz": 147, "highest_NQR_line_MHz": 77.2}, "In": {"Vzz_1e21_V_per_m2": -5.16, "asymmetry": 0.61, "isotope": "115In", "quadrupole_coupling_size_MHz": 96.2, "highest_NQR_line_MHz": 15.6}}}, "ground_state": {"method": "r²SCAN", "program": "our DFT code", "energy_above_hull_meV_per_atom": 19, "magnetic_order": "none"}, "notes_on_the_results": {"notes": ["By Löwdin's projections in our DFT code, Au1's d orbitals hold 9.69 electrons, and dxy + dx²−y² − (dxz + dyz)/2 − dz² is −0.02, with z along the axis of Vzz; Au2's d orbitals hold 9.68 electrons, and dxy + dx²−y² − (dxz + dyz)/2 − dz² is −0.04, with z along the axis of Vzz. These counts move charge from anions to cations, so they compare only between sites with like neighbours, and to about 0.03 electron. A positive imbalance makes Vzz more positive, but uneven p orbitals, which aren't counted, often outweigh it.", "The gradient at Pd is what is left of large parts that cancel. In our repeats of gradients over 0.3 × 10²¹ V/m² that passed our other checks, our DFT code's and VASP's sizes differed by over a quarter at 3 of 36 sites of Pd.", "The gradient at Au1 and Au2 is less sure than the known error says. Those of linear gold(I) were 11 to 38% too small, and those of square-planar gold(III) up to 1.9 mm/s off, most of all where the measured one is near zero.", "At Pd and In, a coarser mesh of k-points may change the gradient by up to a quarter, or by 0.04 × 10²¹ V/m² where it is small.", "Where the asymmetry is near 1, Vzz's sign and axis say little."]}, "run_times": {"this_property": ["Our DFT code, r²SCAN single point with electric field gradients (7 atoms, 2,940 k-points): 76 s on 4 vCPUs (Intel Xeon).", "Our DFT code, r²SCAN single point with electric field gradients on a coarser k-mesh as a check (7 atoms, 1,458 k-points): 76 s on 4 vCPUs (Intel Xeon).", "Our DFT code, r²SCAN single point (7 atoms, 686 k-points): 39 s on 4 vCPUs (AMD EPYC).", "Together these used 13 vCPU-minutes."]}}